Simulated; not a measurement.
{"formula": "BaTe4O9", "space_group": "C2/c", "property": "point defect", "of": {"defect": "interstitial H"}, "method": {"name": "HSE06 supercell at one k-point, with the atoms held where r²SCAN left them after a search in PBEsol, and corrected for its size", "program": "VASP 6.6.1, with our DFT code for the band gap and the permittivities, and pydefect 0.10.1 for the correction"}, "notes": ["Charges from +1 to −1 were calculated, in a supercell of 112 atoms whose images lie 9.1 Å apart. There, at one mean-value k-point, away from Γ, VASP relaxed eleven defect structures with PBEsol, and then, with r²SCAN, the best at each charge that the defect held. A relaxation stops, often at its first step in the second functional, once it is predicted to gain under 4 meV more in the first or 8 meV in the second, and that gain is counted. One that runs out of steps may have up to 50 meV left. The size correction (after Kumagai and Oba) uses a static permittivity of 10 to 32 by axis.", "Only its likeliest places were calculated, so a lower one may have been missed. Only the nearest neighbours are listed, so longer bonds may be left out.", "The remaining notes are on the crystal's structure and ground state.", "The gap in r²SCAN is typically 20 to 30% too narrow, by our tests."], "caution": "Some of these results are doubtful; see the notes after them.", "values": {"host_band_gap_eV": 4.3, "stable_charges": [1, -1], "transition_levels": [{"charges": "+1/-1", "above_valence_band_eV": 2.67, "below_conduction_band_eV": 1.63}]}, "structure": {"cell": {"a": 19.693, "b": 4.55, "c": 23.294, "beta": 113.13}, "sites": [["Ba", "8f", 0.2089, 0.2174, 0.1596], ["Te", "8f", 0.0398, 0.323, 0.6528], ["Te", "8f", 0.0831, 0.348, 0.5086], ["Te", "8f", 0.1129, 0.1727, 0.2813], ["Te", "8f", 0.197, 0.0159, 0.4498], ["O", "8f", 0.0064, 0.4975, 0.0566], ["O", "8f", 0.0602, 0.2833, 0.1822], ["O", "8f", 0.0906, 0.2145, 0.746], ["O", "8f", 0.1128, 0.2611, 0.4349], ["O", "8f", 0.1261, 0.2633, 0.6412], ["O", "8f", 0.1361, 0.311, 0.0321], ["O", "8f", 0.1672, 0.0651, 0.8607], ["O", "8f", 0.203, 0.2355, 0.2763], ["O", "8f", 0.2383, 0.1782, 0.551]], "relaxed_in": "r²SCAN", "starting_structure": "a measured one from the Crystallography Open Database"}, "ground_state": {"method": "r²SCAN", "program": "our DFT code", "energy_above_hull_meV_per_atom": 0, "magnetic_order": "none"}, "notes_on_the_results": {"notes": ["VASP then ran HSE06 on four of the defect's structures and on the perfect cell, with the atoms held. Those are the states that were stable in r²SCAN or might become so, and the hybrid hasn't tested any other charge. The valence-band top is the perfect cell's highest level, moved by r²SCAN's step from its k-point to the true top, and the gap of 4.3 eV is HSE06's by our DFT code. These values leave out spin–orbit coupling, which narrows the ground state's gap by 0.07 eV.", "As the Fermi level rises through the gap, the defect's charge goes from +1 to −1. (+1/−1) lies 2.67 eV above the valence-band top and 1.63 eV below the conduction-band bottom. It takes more than one electron at once (negative U), and there the charge 0 lies 0.64 eV higher.", "Counting from the valence-band top, the study from r²SCAN's energies, in the same gap, has (+1/−1) at 2.60 eV.", "At a charge of +1, it has 1 O at 0.96 Å. At a charge of −1, it has 1 O at 0.98 Å, and one Te atom has moved 0.9 Å away from it.", "In r²SCAN the lowest state at a charge of −1 came from the proton's own structure, and lies 0.45 eV below the best from the other starting structures. From +1 to that state the H stays bonded to O, and one Te–O bond lengthens from 1.96 to 3.35 Å.", "HSE06 often makes so wide a gap too narrow, by a few tenths of an eV or, in the widest, by over 2 eV, so levels may lie further from one edge or both than is given, and one just inside the true gap may be missed."], "on_the_method": {"known_error": "This sort of defect wasn't checked systematically, but donors' levels deeper than 0.1 eV were 0.3 eV from measured ones on average, and anion vacancies' 0.5 eV."}}, "run_times": {"this_property": ["Our DFT code, HSE06 single point with band energies (56 atoms, 12 k-points, bands at 3 k-points): 13 min on 32 vCPUs (AMD EPYC).", "Our DFT code, r²SCAN single point with band energies (56 atoms, 40 k-points, bands at 4 k-points): 27 s on 16 vCPUs (AMD EPYC).", "Our DFT code, r²SCAN DFPT Γ-point phonons, permittivity and Born charges with their ground state (56 atoms, 12 k-points, further k-points of its own for the field's response): 5.2 min on 16 vCPUs (AMD EPYC).", "pydefect, finite-size charge corrections, 15 runs: 2 to 4 s each on 4 vCPUs, summing to 40 s.", "Its runs, timed or not, include those on the perfect crystal, and the semilocal search for the defect's structures."]}}